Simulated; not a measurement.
{"formula": "KNa3F4", "space_group": "Cmmm", "property": "refractive index and optical absorption", "method": {"name": "r²SCAN by independent particles, moved to HSE06's gap, without excitons, local fields, phonons or spin–orbit coupling", "program": "dft", "known_error": "In our tests on 54 crystals with direct gaps over 1.2 eV, it missed the refractive index measured below the gap by 3% on average, while Abbe numbers were about a quarter too high, and absorption near the edge was often only half the measured."}, "notes": ["The onsets rest on HSE06's gap, which is too narrow in such halides, and leave out excitons, which lower a real edge and so take back part of that error. In our tests on five, that gap lay from 1.5 eV under the measured edge of absorption to 0.3 above it.", "The remaining notes are on the crystal's structure and ground state.", "The gap of a halide in r²SCAN is typically 25 to 35% too narrow, by our tests."], "values": {"refractive_index_at_long_wavelengths": 1.36, "electronic_permittivity": 1.84, "refractive_index_at_589_nm": 1.36, "birefringence_at_long_wavelengths": 0.001, "birefringence_at_589_nm": 0.001, "abbe_number": 99, "onset_of_direct_absorption_at_1_per_μm_eV": 8.28, "onset_above_band_gap_eV": 0.06, "onset_of_direct_absorption_at_10_per_μm_eV": 8.81, "direct_absorption_at_589_nm_per_μm": 0, "efficiency_of_an_ideal_solar_cell_0.5_μm_thick_by_direct_absorption_percent": 0.0}, "structure": {"cell": {"a": 6.826, "b": 9.613, "c": 3.376}, "sites": [["K", "2a", 0, 0, 0], ["Na", "2b", 0.5, 0, 0], ["Na", "4f", 0.25, 0.25, 0.5], ["F", "4h", 0.2742, 0, 0.5], ["F", "4i", 0, 0.2612, 0]], "relaxed_in": "r²SCAN", "starting_structure": "a calculated one from the Alexandria database"}, "ground_state": {"method": "r²SCAN", "program": "dft", "energy_above_hull_meV_per_atom": 47, "magnetic_order": "none"}, "notes_on_the_results": {"notes": ["Every transition is moved up by 1.35 eV, which makes the least direct gap 8.22 eV, as in HSE06. That is also its band gap.", "The transition across r²SCAN's least direct gap, at Γ, is allowed: its Kane energy 2|p|²/m is 1.40 eV, as a mean over polarisations (4.2 along a, 0.00 along b and 0.00 along c). Another strong transition lies only 0.09 eV higher, and isn't counted.", "Some polarisation reaches 1 per μm at 8.23 eV, and at 8.32 eV all of them do, a spread of 0.09 eV. By axis, it is first reached at 8.23 eV along a, 8.32 eV along b and 8.30 eV along c.", "Up to 15 eV, the mean ε₂, smoothed by 0.1 eV, has a peak of 1.6 at 13.4 eV."]}, "run_times": {"this_property": ["HSE06 single point with band energies (8 atoms, 54 k-points, bands at 4 k-points): 11 s on 16 vCPUs (Intel Xeon).", "r²SCAN single point with independent-particle optics (8 atoms, 128 k-points, 60 bands, k·p interpolation between the k-points): 27 s on 4 vCPUs (Intel Xeon).", "r²SCAN single point with independent-particle optics (8 atoms, 128 k-points, 1 k-point for the optics, 19 empty bands): 9 s on 4 vCPUs (Intel Xeon).", "Together these used 5.3 vCPU-minutes."]}}